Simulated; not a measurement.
{"formula": "CdP2", "space_group": "I4_122", "property": "Pockels effect", "method": {"name": "r²SCAN perturbation theory for χ⁽²⁾, the Raman tensors, the Born charges and the vibrations at Γ, in a clamped cell at 0 K and at low optical frequency", "program": "The DFT code, with our own scripts for combining those by Veithen, Gonze and Ghosez's formula", "known_error": "In our tests on three crystals whose gaps in r²SCAN are under 1.5 eV, CdSe's r was 0.9 times the measured one, GaAs's 1.4 times, and CuCl's had the wrong sign."}, "notes": ["r is in Voigt's notation, with x, y and z along a, b and c. Symmetry gives the entries that aren't listed, and all change sign in the inverted crystal.", "Each largest value is over all polarisations of the light and directions of the field. The field's sense, which isn't given, is the one that makes r positive, and its parts' signs follow that.", "A field E changes the refractive index n by −n³rE/2."], "structure": {"cell": {"a": 7.75, "c": 4.481}, "sites": [["Cd", "4a", 0, 0, 0], ["P", "8f", 0.4234, 0.25, 0.125]], "relaxed_in": "r²SCAN", "starting_structure": "a calculated one from the Alexandria database"}, "values": {"largest_r_pm_per_V": 0.0, "largest_n3r_pm_per_V": 0.08, "largest_n3r_over_the_permittivity_along_the_field_pm_per_V": 0.01, "of_the_largest_r": {"light_polarised": "at θ = 45° from z, at any φ", "field": "at θ = 90° from z and at the light's φ plus 90°", "electrons_part_pm_per_V": 0.0, "ions_part_pm_per_V": 0.0, "clamped_permittivity_along_the_field": 12.7, "vibrations_that_give_most": [{"frequency_cm-1": 156, "part_pm_per_V": -0.24, "kinetic_energy": "56% on Cd and 44% on P"}, {"frequency_cm-1": 66, "part_pm_per_V": 0.15, "kinetic_energy": "76% on Cd and 24% on P"}, {"frequency_cm-1": 329, "part_pm_per_V": 0.06, "kinetic_energy": "97% on P"}]}, "r_pm_per_V": {"r41": 0.0}, "electrons_parts_pm_per_V": {"r41": 0.0}, "ions_parts_pm_per_V": {"r41": 0.0}, "refractive_indices_for_light_polarised": {"across c": 3.039, "along c": 3.358}}, "measured": ["Measured on CdP2 (P43212): refractive index 3.422 (single crystal, at 632.8 nm, in the basal plane, 293 K).", "Measured on CdP2 (P43212): refractive index 3.281 (single crystal, at 632.8 nm, along c, 293 K)."], "ground_state": {"method": "r²SCAN", "program": "dft", "energy_above_hull_meV_per_atom": 20, "magnetic_order": "none"}, "notes_on_the_results": {"notes": ["The electrons' response keeps r²SCAN's own gap, which is about 1.2 eV on its k-mesh, though a mesh can miss the band edges. The cell is clamped, as above its acoustic resonances, so the part that a piezoelectric strain adds is left out.", "The product n³r is largest for about the same light and field as r.", "The ratio of n³r to the clamped permittivity along the field is largest for about the same light and field as r.", "The remaining notes are on the crystal's structure and ground state.", "The crystal lies 20 meV per atom above another structure of this formula, one from the Materials Project in space group P4_12_12.", "At its size, the gap in r²SCAN is typically 20 to 40% too narrow, by our tests, and can be under half the real one."]}, "run_times": {"this_property": ["r²SCAN DFPT Raman tensors and χ⁽²⁾ with their ground state (6 atoms, 5×5×5 k-mesh, 11×11×11 k-mesh for the density and further k-points of its own for the field's response): 85 s on 16 vCPUs (AMD EPYC).", "r²SCAN DFPT Γ-point phonons, permittivity and Born charges with their ground state (6 atoms, 108 k-points, 9×9×9 k-mesh for the density and further k-points of its own for the field's response): 92 s on 4 vCPUs (AMD EPYC).", "Together these used 29 vCPU-minutes."]}}